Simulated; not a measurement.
{"formula": "Ca5SnTe6", "space_group": "C2/m", "property": "lattice thermal conductivity", "of": {"temperature_K": 600}, "method": {"name": "the phonons' Boltzmann equation with three-phonon, four-phonon and isotope scattering, and wave-like tunnelling between branches, on forces from r²SCAN+rVV10", "program": "The DFT code, phono3py 4.13 and FourPhonon 1.3, with our own scripts for the force constants", "known_error": "In our tests near 300 K, some in PBEsol, crystals that were too anharmonic for this method or had imaginary modes came out at 0.3 to 4 times the measured value."}, "notes": ["The crystal is taken as perfectly ordered, and any mixing of its elements on one kind of site, as in a solid solution, would usually lower the conductivity, and greatly if their masses differ widely.", "An element's sites are numbered in the order in which the structure lists them.", "Wavevectors q are in the reciprocal axes of the conventional cell. After ≡ comes the shortest equivalent one.", "The values leave out spin–orbit coupling.", "The remaining notes are on the crystal's structure and ground state.", "The gap in r²SCAN+rVV10 is typically 20 to 30% too narrow, by our tests."], "caution": "Some of these results are doubtful; see the notes after them.", "structure": {"cell": {"a": 7.788, "b": 13.488, "c": 7.787, "beta": 109.47}, "sites": [["Ca", "2a", 0, 0, 0], ["Ca", "4g", 0, 0.3348, 0], ["Ca", "4h", 0, 0.1671, 0.5], ["Sn", "2d", 0, 0.5, 0.5], ["Te", "4i", 0.2492, 0, 0.7496], ["Te", "8j", 0.2495, 0.1669, 0.2494]], "relaxed_in": "r²SCAN+rVV10", "starting_structure": "a calculated one from the Alexandria database"}, "values": {"conductivity_W_per_m_K": null}, "ground_state": {"method": "r²SCAN+rVV10", "program": "dft", "energy_above_hull_meV_per_atom": 19, "magnetic_order": "none"}, "notes_on_the_results": {"notes": ["The conductivity isn't settled, since in displacements as large as thermal motion's at 600 K the cubic forces are 31.7% of the harmonic ones, and we trust force constants of the lattice at rest only up to 30%. Its phonons' widths are on average 4.4% of their frequencies. The fitted force constants give no imaginary phonon.", "The solution itself came to 2.07 W/(m K), as a mean over directions. That and the figures below may be far off, and count as no values. In our tests, crystals that were too anharmonic mostly came out at 0.4 to 0.9 times their measured conductivities, but CuI at 4 times. The force constants were fitted to the forces in 118 randomly displaced supercells, with Born charges found by perturbation theory with r²SCAN.", "By direction, the solution came to 2.15 W/(m K) along a, 2.02 along b and 2.14 along c, and its principal values are 1.94, 2.02 and 2.25. The lowest lies 35° from the normal to b and c.", "The heat capacity is 1.28 MJ/(m³ K). In displacements as large as classical thermal motion's, the cubic forces are 32% of the harmonic ones. The strongest bonds set that figure, which says little of a loosely held atom. Over all the modes, most of which carry little heat, the phonons' widths are on average 4.4% of their frequencies, and would be 2.3% without four-phonon scattering. Four-phonon collisions make 19% of the scattering of those that carry the heat.", "Half of the heat is carried by phonons below 38 cm⁻¹, and nine tenths below 70, in a spectrum that reaches 221 and whose widest gap runs from 114 to 145. Half is carried by free paths of over 27 nm, in modes that hold 1.4% of the heat capacity. Half is carried by phonons that are faster than 1.9 km/s, and half by those that live longer than 12 ps. These medians follow whichever modes still carry the heat, so more scattering can raise them.", "By frequency, in steps of 10 cm⁻¹ from zero, the shares of the heat are 4, 18, 13, 19, 18, 11, 7, 3, 2 and 2%, with 4% above 100. By branch, counted from the lowest at each wavevector, the first 6 carry 43, 20, 17, 3, 3 and 2%, and the other 30 together 11%.", "These are the 8 modes with the largest shares of the heat on this mesh of 810 wavevectors, each with its number of equivalent wavevectors, its frequency, speed and lifetime, and their joint share: branch 1 at q = (0, 1/5, 0), ×2, 10 cm⁻¹, 1.9 km/s, 380 ps, 3.9%; branch 1 at q = (1/9, 0, −1/9), ×2, 11 cm⁻¹, 1.9 km/s, 280 ps, 2.7%; branch 2 at q = (1/9, 0, −1/9), ×2, 11 cm⁻¹, 1.9 km/s, 250 ps, 2.5%; branch 1 at q = (0, 1/5, 1/9), ×4, 14 cm⁻¹, 2.0 km/s, 100 ps, 1.9%; branch 1 at q = (1/9, 1/5, 0), ×4, 14 cm⁻¹, 2.0 km/s, 100 ps, 1.8%; branch 1 at q = (1/9, 1/5, 1/9), ×4, 19 cm⁻¹, 1.8 km/s, 120 ps, 1.5%; branch 3 at q = (0, 0, 1/9), ×2, 19 cm⁻¹, 3.7 km/s, 42 ps, 1.5%; branch 3 at q = (1/9, 0, 0), ×2, 19 cm⁻¹, 3.7 km/s, 41 ps, 1.5%. The modes nearest Γ also stand for the longer waves that the mesh misses, so their shares, and those of the lowest frequencies, depend on the mesh. The four-phonon rates are sampled at random, so the lifetime and share of a mode that is scattered mostly that way can be far off.", "It would be 26% higher without four-phonon scattering, 1% higher with one isotope of each element, and 1% higher by relaxation times. Tunnelling between modes gives 13% of it, or 0.27 W/(m K), which is left out of the shares of the heat above. Our own correction for the longest sound waves, which phono3py's mesh samples poorly, gives 9% of the conductivity. In grains of 100 nm, whose walls scatter every phonon, it is 1.49 W/(m K), or 72% as much. That includes 0.27 W/(m K) of tunnelling, which was calculated again with the walls' scattering added to the modes' widths. Of the heat in those grains, tunnelling aside, half is carried below 44 cm⁻¹ and nine tenths below 82, and the lowest three branches carry 72%. With tunnelling, the conductivity within such a grain is 1.56 W/(m K) along a, 1.40 along b and 1.57 along c. Tunnelling isn't calculated again for the mean values without four-phonon scattering and with one isotope of each element, but is held at 0.27 W/(m K).", "By the fitted force constants, the lowest optical mode at Γ is 65 cm⁻¹, with 46% of its kinetic energy on Sn and 44% on Te (30% on Te2 and 14% on Te1); and the lowest mode of the waves that double the cell, at the zone-boundary point q = (1, 0, 0) ≡ (0, 1, 0), is 43 cm⁻¹, with 64% of its kinetic energy on Te (47% on Te1 and 18% on Te2), 24% on Sn and 11% on Ca. A mode can be low because its atoms are heavy, so these shares needn't show which atom is held most loosely.", "At 600 K its phonons are strongly damped. Heat then also shifts their frequencies, which is left out, and can change the value by a third or more. This cell is nearly made up of copies of a smaller one, whose branches it folds together, so tunnelling's share isn't settled. In our test, on structures that a learned potential relaxed and with its forces, practically pure MgO, Si and AlN in cells of 16 to 64 atoms got 11 to 25% less conductivity than in their own cells, and up to 22% of it counted as tunnelling, against under 1%.", "A separate calculation of its harmonic spectrum, by frozen waves, found no imaginary mode at its own wavevectors."]}, "run_times": {"this_property": ["Drawing of randomly displaced supercells: 1 s on 4 vCPUs (AMD EPYC).", "r²SCAN+rVV10 single point, 122 runs: from 8 s (36 atoms, 6 k-points) to 38 s (60 atoms, 12 k-points) on 16 vCPUs (AMD EPYC), summing to 38 min.", "r²SCAN DFPT permittivity and Born charges with their ground state (12 atoms, 36 k-points, further k-points of its own for the field's response): 25 s on 16 vCPUs (AMD EPYC).", "phono3py and FourPhonon, phonon Boltzmann transport with three-phonon scattering and randomly sampled four-phonon processes, after a fit of force constants to given forces (12 atoms, 810 three-phonon q-points): 7.1 min on 16 vCPUs (AMD EPYC).", "Together these used 12 vCPU-hours."]}}